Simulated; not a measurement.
{"formula": "WGe2", "space_group": "I4/mmm", "property": "Seebeck coefficient against doping and temperature", "of": {"carriers": "electrons"}, "method": {"name": "Boltzmann equation at a constant relaxation time, on r²SCAN's bands with spin–orbit coupling", "program": "The DFT code and BoltzTraP2 26.3.1", "known_error": "In our tests on six undoped semimetals at 300 K, it had the wrong sign in four, and missed the measured coefficients by 9 to 177 μV/K. In later tests with the DFT code on ScAs and WSi₂, whose bands overlap by over 1 eV, it had the right signs, and missed their small coefficients by up to 7 μV/K. Our only test on a doped crystal whose bands overlap by over 0.1 eV in r²SCAN was Cu₃SbSe₄, which is really a semiconductor, and there it missed measured coefficients by up to 340 μV/K."}, "notes": ["Each mass is that of one parabolic band with as many electrons and the same conductivity or Seebeck coefficient. Those are of the electrons alone, and count the undoped crystal's own among them.", "The values without an axis are for grains of all orientations side by side.", "While one sign of carrier conducts, the coefficient depends on how the relaxation time changes with energy, and not on its length. The second set of values has scattering in proportion to the density of states, which in doped crystals missed measurements by more, nearly always falling short, and sometimes had the wrong sign. Among undoped semimetals it had the measured sign in CoSi, NbP, NbAs, TaAs and ScAs, but on r²SCAN's bands not in Fe₂VAl.", "Doping only moves the Fermi level in the static crystal's bands, which is crude at 10²¹ per cm³. Phonon drag and polarons are left out, and whether the crystal can be so doped or so heated isn't calculated.", "The remaining notes are on the crystal's structure and ground state.", "The measured crystal that matches it was made under high pressure, and may be only metastable at normal pressure.", "A real form can lie above another if it is made at high pressure or temperature. DFT can also misrank two forms, as r²SCAN puts rutile above anatase, and hcp Co above bcc."], "caution": "Some of these results are doubtful; see the notes after them.", "values": {"net_doping_per_cm3": [1e+18, 1e+19, 1e+20, 1e+21], "seebeck_coefficient_microvolt_per_K": {"300 K": [-6, -6, -8, -22], "600 K": [-13, -13, -15, -31], "900 K": [-18, -18, -20, -35]}, "seebeck_coefficient_with_scattering_by_density_of_states_microvolt_per_K": {"300 K": [-15, -15, -15, -22], "600 K": [-27, -27, -29, -37], "900 K": [-37, -37, -38, -45]}, "seebeck_coefficient_by_axis_microvolt_per_K": {"a": {"300 K": [14, 13, 12, -6], "600 K": [21, 21, 19, -2], "900 K": [26, 25, 23, 3]}, "c": {"300 K": [-29, -29, -30, -34], "600 K": [-52, -53, -53, -54], "900 K": [-68, -68, -68, -67]}}, "conductivity_over_relaxation_time_1e18_per_ohm_m_s": {"300 K": [160, 160, 160, 190], "600 K": [180, 180, 180, 200], "900 K": [200, 200, 200, 220]}, "conductivity_over_relaxation_time_by_axis_1e18_per_ohm_m_s": {"a": {"300 K": [130, 130, 130, 130], "600 K": [150, 150, 140, 140], "900 K": [160, 160, 160, 150]}, "c": {"300 K": [220, 220, 230, 320], "600 K": [250, 250, 260, 330], "900 K": [280, 280, 280, 350]}}, "undoped_seebeck_coefficient_microvolt_per_K": {"300 K": -6, "600 K": -13, "900 K": -18}, "undoped_seebeck_coefficient_with_scattering_by_density_of_states_microvolt_per_K": {"300 K": -15, "600 K": -27, "900 K": -37}, "undoped_seebeck_coefficient_by_axis_microvolt_per_K": {"a": {"300 K": 14, "600 K": 21, "900 K": 26}, "c": {"300 K": -29, "600 K": -52, "900 K": -68}}, "undoped_conductivity_over_relaxation_time_1e18_per_ohm_m_s": {"300 K": 160, "600 K": 180, "900 K": 200}, "undoped_conductivity_over_relaxation_time_by_axis_1e18_per_ohm_m_s": {"a": {"300 K": 130, "600 K": 150, "900 K": 160}, "c": {"300 K": 220, "600 K": 250, "900 K": 280}}, "undoped_carriers_of_each_sign_per_cm3": {"300 K": 1.1e+21, "600 K": 1.2e+21, "900 K": 1.4e+21}, "fermi_level_above_the_conduction_band_bottom_eV": {"300 K": [0.45, 0.45, 0.46, 0.53], "600 K": [0.45, 0.45, 0.46, 0.53], "900 K": [0.46, 0.46, 0.47, 0.53]}, "conductivity_mass_in_electron_masses": {"300 K": [0.35, 0.35, 0.35, 0.37], "600 K": [0.35, 0.35, 0.35, 0.37], "900 K": [0.36, 0.36, 0.36, 0.37]}, "seebeck_mass_in_electron_masses": {"300 K": [1.2, 1.2, 1.3, 1.9], "600 K": [1.4, 1.4, 1.4, 1.7], "900 K": [1.4, 1.4, 1.4, 1.6]}, "highest_power_factor_over_relaxation_time_1e10_W_per_m_K2_s": {"300 K": 9.0, "600 K": 19, "900 K": 27}, "doping_at_that_power_factor_per_cm3": {"300 K": 1e+21, "600 K": 1e+21, "900 K": 1e+21}, "seebeck_coefficient_at_that_power_factor_microvolt_per_K": {"300 K": -22, "600 K": -31, "900 K": -35}, "overlap_of_these_bands_eV": 1.09}, "structure": {"cell": {"a": 3.323, "c": 8.179}, "sites": [["W", "2a", 0, 0, 0], ["Ge", "4e", 0, 0, 0.3377]], "relaxed_in": "r²SCAN", "starting_structure": "a calculated one from the Materials Project"}, "ground_state": {"method": "r²SCAN", "program": "dft", "energy_above_hull_meV_per_atom": 127, "magnetic_order": "none"}, "notes_on_the_results": {"notes": ["The undoped crystal's own electrons and holes change the coefficient by 10 μV/K or more up to 10²¹ per cm³ at 300 K, up to 10²¹ at 600 K and up to 10²¹ at 900 K, and the second set's often at heavier doping and lower temperature too. Those values hang on the overlap, and on giving electrons and holes the same relaxation time. HSE06 gives these bands no gap.", "The bands have an overlap of 1.09 eV, against an overlap of 1.22 eV without spin–orbit coupling. A narrow gap or an overlap can change much with the method, and these results with it.", "Within 0.3 eV of their bottom, the conduction bands have minima at a point near k = (0.08, 0.08, 1) (4 valleys) and at the zone-boundary point k = (0.5, 0.5, 0.5) (2 valleys, 0.05 eV higher). Here k is in the reciprocal axes of the conventional cell. Valleys with a barrier of under 15 meV between them count as one.", "BoltzTraP2 interpolated the bands from 696 k-points that symmetry leaves distinct, and misses further points in and around the overlap by about 2 meV.", "If the real crystal has a gap, even HSE06 may leave it too narrow or closed, since the structure was relaxed without one, which can move the bonds that set it.", "The undoped values hang on the overlap, and the coefficient above all on the assumption that electrons and holes have the same relaxation time.", "The highest power factor is sought among the dopings of 10¹⁷ to 10²¹ per cm³ that give the coefficient the carriers' own sign, and leave the Fermi level within 0.5 eV of the overlap. At 300, 600 and 900 K it is still rising at one of those limits. At 300, 600 and 900 K its coefficient is under 100 μV/K in size, so the carriers' own conduction of heat would leave a poor thermoelectric.", "The remaining notes are on the crystal's structure and ground state.", "Another structure of this formula, one from the Materials Project in space group Pnma, lies 58 meV per atom below the crystal."]}, "run_times": {"this_property": ["r²SCAN+SOC single point with band energies, 2 runs (3 atoms, 1,125 k-points): 15 s (bands at 89 k-points) and 15 s (bands at 99 k-points) on 4 vCPUs (AMD EPYC).", "r²SCAN+SOC single point with band energies, 2 runs (3 atoms, 1,125 k-points): 9 s (bands at 280 k-points) and 9 s (bands at 260 k-points) on 16 vCPUs (AMD EPYC).", "BoltzTraP2, band interpolation and Boltzmann transport (3 atoms, 6 bands, 696 irreducible k-points): 46 s on 4 vCPUs (Intel Xeon).", "BoltzTraP2, band interpolation and search for valleys (3 atoms, 6 bands, 696 irreducible k-points): 45 s on 4 vCPUs (Intel Xeon).", "Together these used 13 vCPU-minutes."]}}